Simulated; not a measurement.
{"formula": "Sc3RhPd2Sn3", "space_group": "P-62m", "property": "plasma frequency and Fermi velocity", "method": {"name": "r²SCAN", "program": "The DFT code and BoltzTraP2 26.3.1", "known_error": "In our tests on 28 metals, its plasma frequencies missed the measured ones by 13% in the median and were mostly too high, most of all in the magnets Fe and FeSn, at 1.7 and 2.6 times the measured."}, "notes": ["BoltzTraP2 interpolated the bands from 266 irreducible k-points. The sums over the Fermi surface are at 300 K, without spin–orbit coupling. The plasma frequency is Drude's, unscreened. All electrons are taken to have one mean free path λ, which isn't calculated. Correlations that make electrons heavier are left out."], "caution": "Some of these results are doubtful; see the notes after them.", "structure": {"cell": {"a": 7.528, "c": 3.504}, "sites": [["Sc", "3f", 0.39, 0, 0], ["Rh", "1a", 0, 0, 0], ["Pd", "2d", "1/3", "2/3", 0.5], ["Sn", "3g", 0.7266, 0, 0.5]], "relaxed_in": "r²SCAN", "starting_structure": "a calculated one from the Open Quantum Materials Database"}, "values": {"plasma_frequency_eV": 2.83, "rms_fermi_velocity_1e5_m_per_s": 4.54, "resistivity_times_mean_free_path_1e-16_ohm_m2": 29.0, "lowest_plasma_frequency_eV": 0.82, "highest_plasma_frequency_eV": 4.75, "resistivity_times_mean_free_path_along_best_axis_1e-16_ohm_m2": 10.6, "resistivity_times_mean_free_path_along_worst_axis_1e-16_ohm_m2": 229}, "ground_state": {"method": "r²SCAN", "program": "dft", "energy_above_hull_meV_per_atom": 0, "magnetic_order": "none"}, "notes_on_the_results": {"notes": ["The plasma frequency is 0.82 eV in the ab plane and 4.75 along c, with a root mean square of 2.83. On their own k-mesh, these sums have 0.28 states per eV and atom at the Fermi level.", "The resistivity times λ is 229 × 10⁻¹⁶ Ω m² in the ab plane and 10.6 along c, with a harmonic mean of 29.0.", "Its free electrons move almost only along one direction. Such a metal often opens a gap by a Peierls distortion, which needs a larger cell or less symmetry than the relaxation allows."]}, "run_times": {"this_property": ["r²SCAN single point with band energies, 2 runs (9 atoms, 297 k-points): 22 s (bands at 49 k-points) and 36 s (bands at 120 k-points) on 4 vCPUs (AMD EPYC).", "r²SCAN single point with band energies, 3 runs (9 atoms, 297 k-points): from 20 s (bands at 266 k-points) to 25 s (bands at 320 k-points) on 16 vCPUs (AMD EPYC), summing to 70 s.", "BoltzTraP2, band interpolation and Boltzmann transport, 3 runs (9 atoms, 5 bands): from 3 s (120 irreducible k-points) to 5 s (266 irreducible k-points) on 4 vCPUs (AMD EPYC), summing to 13 s.", "Together these used 23 vCPU-minutes."]}}